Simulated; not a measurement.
{"formula": "Ba2ZnTeO6", "space_group": "R-3m", "property": "surface energy and band edges", "of": {"face": "(0 1 -1 2)", "termination": "Ba, with O at 0.23 Å beneath it as cut"}, "method": {"name": "r²SCAN on a slab, with HSE06 for the band edges that are marked so", "program": "dft", "known_error": "In our tests on ten faces, ionisation energies were on average 0.4 eV off in HSE06 and 0.8 in r²SCAN, and up to 1.1 and 1.7 too low (MgO), and seven faces' affinities 0.3 and 0.4 eV off on average, and up to 0.9 and 1.2; the surface energy is untested."}, "notes": ["The cut breaks 27.0 Ba–O (2.81 to 3.18 Å) and 3.4 Zn–O (2.01 Å) bonds per nm², for the two new faces together.", "The slab is bare and stoichiometric. A learned potential (PET-OMat) chose its cut and starting positions, from which r²SCAN relaxed it, with its middle held. A reconstruction may have been missed.", "The values leave out spin–orbit coupling.", "The remaining notes are on the crystal's structure and ground state.", "The gap in r²SCAN is typically 20 to 30% too narrow, by our tests."], "structure": {"cell": {"a": 5.835, "c": 28.715}, "sites": [["Ba", "6c", 0, 0, 0.1276], ["Ba", "6c", 0, 0, 0.2812], ["Zn", "6c", 0, 0, 0.4032], ["Te", "3a", 0, 0, 0], ["Te", "3b", 0, 0, 0.5], ["O", "18h", 0.1531, 0.8469, 0.4598], ["O", "18h", 0.1553, 0.8447, 0.0391]], "relaxed_in": "r²SCAN", "starting_structure": "a calculated one from the Materials Cloud three-dimensional crystals database, as copied in the data set Massive Atomic Diversity", "slab": {"atoms": 100, "thickness_A": 23.8, "surface_cell": {"a": 5.84, "b": 10.15, "gamma": 90.0}}}, "values": {"surface_energy_J_per_m2": 0.83, "ionisation_energy_eV": 4.74, "electron_affinity_eV": 1.97, "ionisation_energy_hse06_eV": 5.5, "electron_affinity_hse06_eV": 1.65, "gap_at_face_eV": 2.77, "tensile_surface_stress_averaged_over_directions_N_per_m": 0.8, "outer_atoms_move_out_from_slab_middle_A": {"Ba": -0.36}}, "ground_state": {"method": "r²SCAN", "program": "dft", "energy_above_hull_meV_per_atom": 0, "magnetic_order": "none"}, "run_times": {"this_property": ["The learned potential PET-OMat, first guess at the structure, which DFT may not use (20 atoms): 11 s on 4 vCPUs (AMD EPYC).", "The learned potential PET-OMat, screening and relaxations of candidate slabs, 3 runs (at most 128 atoms): from 3.0 min (1 face) to 16 min (14 faces) on 16 vCPUs, summing to 25 min.", "r²SCAN relaxation in a fixed cell, 6 runs (cell with vacuum): from 32 s (60 atoms, 6 k-points, 5 steps) to 5.8 min (200 atoms, 8 k-points, 7 steps) on 16 vCPUs, summing to 13 min.", "r²SCAN single point, 18 runs: from 10 s (40 atoms, 24 k-points) to 8.1 min (120 atoms, 60 k-points, cell with vacuum) on 16 vCPUs, summing to 33 min.", "r²SCAN single point, 2 runs (20 atoms): 11 s (48 k-points) and 11 s (40 k-points) on 4 vCPUs (AMD EPYC).", "r²SCAN single point with band energies, 3 runs (cell with vacuum): from 95 s (100 atoms, 8 k-points, bands at 18 k-points) to 7.7 min (200 atoms, 10 k-points, bands at 13 k-points) on 16 vCPUs (AMD EPYC), summing to 14 min.", "r²SCAN single point with band energies, 2 runs (20 atoms, bands at 1 k-point): 6 s (32 k-points) and 7 s (36 k-points) on 4 vCPUs.", "HSE06 single point (20 atoms, 32 k-points): 17 s on 16 vCPUs (AMD EPYC).", "HSE06 single point, 3 runs (cell with vacuum): from 97 s (60 atoms, 6 k-points) to 4.3 min (120 atoms, 3 k-points) on 16 vCPUs (AMD EPYC), summing to 8.1 min.", "Together these used 25 vCPU-hours.", "These runs were for 4 cuts of its faces together."]}}